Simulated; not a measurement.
{"formula": "C18H8BrCl2F3N4", "space_group": "P-1", "property": "electric field gradients and quadrupole couplings", "method": {"name": "r²SCAN+rVV10", "program": "dft", "known_error": "In our tests on 74 crystals, 83 quadrupole couplings of various elements lay typically 10% from the measured ones, and within 25% four times in five, though small ones can be far off."}, "notes": ["The gradients are for atoms at rest. Vzz is the tensor's principal value of largest size. A coupling is the size of eQVzz/h, for the isotope's tabulated quadrupole moment Q (Stone, IAEA, INDC(NDS)-0833, 2021). A site's number counts its element's sites in the structure's order.", "Our tests had no ²H, and no ¹⁴N in a molecule. Where water or a CH₃, NH₃ or NH₄ group turns, a measured coupling is an average, and can be far smaller.", "The remaining notes are on the crystal's structure and ground state.", "In a crystal of molecules, the gap in r²SCAN+rVV10 was typically 35 to 45% narrower than by G₀W₀ in our tests."], "caution": "Some of these results are doubtful; see the notes after them.", "values": {"sites": {"C1": {"Vzz_1e21_V_per_m2": -0.94, "asymmetry": 0.76}, "C2": {"Vzz_1e21_V_per_m2": -3.19, "asymmetry": 0.61}, "C3": {"Vzz_1e21_V_per_m2": -3.55, "asymmetry": 0.03}, "C4": {"Vzz_1e21_V_per_m2": 1.16, "asymmetry": 0.59}, "C5": {"Vzz_1e21_V_per_m2": 2.49, "asymmetry": 0.31}, "C6": {"Vzz_1e21_V_per_m2": 2.0, "asymmetry": 0.87}, "C7": {"Vzz_1e21_V_per_m2": -1.62, "asymmetry": 0.36}, "C8": {"Vzz_1e21_V_per_m2": -1.84, "asymmetry": 0.98}, "C9": {"Vzz_1e21_V_per_m2": -3.14, "asymmetry": 0.62}, "C10": {"Vzz_1e21_V_per_m2": -3.92, "asymmetry": 0.04}, "C11": {"Vzz_1e21_V_per_m2": 2.45, "asymmetry": 0.36}, "C12": {"Vzz_1e21_V_per_m2": 3.85, "asymmetry": 0.25}, "C13": {"Vzz_1e21_V_per_m2": -3.64, "asymmetry": 0.44}, "C14": {"Vzz_1e21_V_per_m2": 2.62, "asymmetry": 0.31}, "C15": {"Vzz_1e21_V_per_m2": 2.5, "asymmetry": 0.33}, "C16": {"Vzz_1e21_V_per_m2": 2.58, "asymmetry": 0.27}, "C17": {"Vzz_1e21_V_per_m2": 3.58, "asymmetry": 0.11}, "C18": {"Vzz_1e21_V_per_m2": 3.34, "asymmetry": 0.07}, "H1": {"Vzz_1e21_V_per_m2": 2.85, "asymmetry": 0.08, "isotope": "2H", "quadrupole_coupling_size_MHz": 0.197, "highest_NQR_line_MHz": 0.152}, "H2": {"Vzz_1e21_V_per_m2": 3.01, "asymmetry": 0.07, "isotope": "2H", "quadrupole_coupling_size_MHz": 0.208, "highest_NQR_line_MHz": 0.16}, "H3": {"Vzz_1e21_V_per_m2": 2.57, "asymmetry": 0.07, "isotope": "2H", "quadrupole_coupling_size_MHz": 0.178, "highest_NQR_line_MHz": 0.137}, "H4": {"Vzz_1e21_V_per_m2": 2.85, "asymmetry": 0.07, "isotope": "2H", "quadrupole_coupling_size_MHz": 0.197, "highest_NQR_line_MHz": 0.151}, "H5": {"Vzz_1e21_V_per_m2": 2.79, "asymmetry": 0.08, "isotope": "2H", "quadrupole_coupling_size_MHz": 0.193, "highest_NQR_line_MHz": 0.148}, "H6": {"Vzz_1e21_V_per_m2": 2.73, "asymmetry": 0.06, "isotope": "2H", "quadrupole_coupling_size_MHz": 0.189, "highest_NQR_line_MHz": 0.144}, "H7": {"Vzz_1e21_V_per_m2": 2.86, "asymmetry": 0.06, "isotope": "2H", "quadrupole_coupling_size_MHz": 0.198, "highest_NQR_line_MHz": 0.151}, "H8": {"Vzz_1e21_V_per_m2": 2.87, "asymmetry": 0.03, "isotope": "2H", "quadrupole_coupling_size_MHz": 0.198, "highest_NQR_line_MHz": 0.15}, "N1": {"Vzz_1e21_V_per_m2": -8.64, "asymmetry": 0.78, "isotope": "14N", "quadrupole_coupling_size_MHz": 4.27, "highest_NQR_line_MHz": 4.04}, "N2": {"Vzz_1e21_V_per_m2": -7.46, "asymmetry": 0.34, "isotope": "14N", "quadrupole_coupling_size_MHz": 3.69, "highest_NQR_line_MHz": 3.08}, "N3": {"Vzz_1e21_V_per_m2": -8.14, "asymmetry": 0.23, "isotope": "14N", "quadrupole_coupling_size_MHz": 4.02, "highest_NQR_line_MHz": 3.24}, "N4": {"Vzz_1e21_V_per_m2": -8.95, "asymmetry": 0.02, "isotope": "14N", "quadrupole_coupling_size_MHz": 4.43, "highest_NQR_line_MHz": 3.34}, "Br": {"Vzz_1e21_V_per_m2": 73.2, "asymmetry": 0.15, "isotope": "79Br", "quadrupole_coupling_size_MHz": 547, "highest_NQR_line_MHz": 274}, "Cl1": {"Vzz_1e21_V_per_m2": 36.6, "asymmetry": 0.17, "Vzz_axis": "towards a neighbouring C", "isotope": "35Cl", "quadrupole_coupling_size_MHz": 72.2, "highest_NQR_line_MHz": 36.3}, "Cl2": {"Vzz_1e21_V_per_m2": 36.7, "asymmetry": 0.13, "Vzz_axis": "towards a neighbouring C", "isotope": "35Cl", "quadrupole_coupling_size_MHz": 72.6, "highest_NQR_line_MHz": 36.4}, "F1": {"Vzz_1e21_V_per_m2": 27.5, "asymmetry": 0.05}, "F2": {"Vzz_1e21_V_per_m2": 27.4, "asymmetry": 0.05}, "F3": {"Vzz_1e21_V_per_m2": 27.4, "asymmetry": 0.03}}}, "structure": {"cell": {"a": 9.549, "b": 9.395, "c": 11.426, "alpha": 69.67, "beta": 69.15, "gamma": 68.63}, "sites": [["C", "2i", 0.0036, 0.1939, 0.2516], ["C", "2i", 0.0732, 0.6478, 0.1632], ["C", "2i", 0.1033, 0.8868, 0.733], ["C", "2i", 0.1077, 0.1482, 0.3276], ["C", "2i", 0.1198, 0.7853, 0.1108], ["C", "2i", 0.1544, 0.5172, 0.1116], ["C", "2i", 0.1815, 0.2673, 0.279], ["C", "2i", 0.2515, 0.7895, 0.0077], ["C", "2i", 0.2791, 0.5291, 0.0015], ["C", "2i", 0.3102, 0.9328, 0.9649], ["C", "2i", 0.331, 0.6639, 0.9504], ["C", "2i", 0.3196, 0.2272, 0.4199], ["C", "2i", 0.3363, 0.7144, 0.4648], ["C", "2i", 0.3654, 0.6215, 0.5832], ["C", "2i", 0.4367, 0.251, 0.4583], ["C", "2i", 0.4204, 0.8213, 0.3826], ["C", "2i", 0.4663, 0.1613, 0.5781], ["C", "2i", 0.4798, 0.6387, 0.6204], ["H", "2i", 0.0561, 0.8846, 0.1533], ["H", "2i", 0.1258, 0.0444, 0.4056], ["H", "2i", 0.2549, 0.1449, 0.492], ["H", "2i", 0.3006, 0.5366, 0.6444], ["H", "2i", 0.4328, 0.67, 0.8691], ["H", "2i", 0.3992, 0.0786, 0.6404], ["H", "2i", 0.3981, 0.8891, 0.2896], ["H", "2i", 0.5076, 0.5646, 0.7101], ["N", "2i", 0.0096, 0.3305, 0.1612], ["N", "2i", 0.12, 0.371, 0.1785], ["N", "2i", 0.1895, 0.9573, 0.7149], ["N", "2i", 0.2921, 0.299, 0.3083], ["Br", "2i", 0.1806, 0.6906, 0.4123], ["Cl", "2i", 0.0812, 0.3656, 0.7013], ["Cl", "2i", 0.3701, 0.3713, 0.9322], ["F", "2i", 0.2002, 0.0675, 0.9353], ["F", "2i", 0.353, 0.9453, 0.0611], ["F", "2i", 0.4346, 0.9287, 0.8621]], "relaxed_in": "r²SCAN+rVV10", "starting_structure": "a measured one from the Crystallography Open Database"}, "ground_state": {"method": "r²SCAN+rVV10", "program": "dft", "energy_above_hull_meV_per_atom": 333, "magnetic_order": "none"}, "notes_on_the_results": {"notes": ["By Löwdin's projections, Cl1's p orbital along the axis of Vzz holds 1.25 electrons, and the two across it 1.93 each on average; Cl2's p orbital along the axis of Vzz holds 1.25 electrons, and the two across it 1.93 each on average. These counts move charge from anions to cations, so they compare only between sites with like neighbours, and to about 0.03 electron. In our tests such counts followed large changes of a gradient, but not always those of about 10%.", "Where the asymmetry is near 1, Vzz's sign and axis say little.", "The remaining notes are on the crystal's structure and ground state.", "Its volume ends 9% smaller than in the measured structure from which it began. The calculation leaves out thermal and zero-point expansion."]}, "run_times": {"this_property": ["r²SCAN+rVV10 single point with electric field gradients (72 atoms, 48 k-points): 37 s on 16 vCPUs (AMD EPYC).", "r²SCAN+rVV10 single point (72 atoms, 48 k-points): 85 s on 16 vCPUs (Intel Xeon).", "Together these used 33 vCPU-minutes."]}}